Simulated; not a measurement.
{"formula": "MgTiCo4", "space_group": "F-43m", "property": "plasma frequency and Fermi velocity", "method": {"name": "r²SCAN", "program": "The DFT code and BoltzTraP2 26.3.1", "known_error": "In our tests on 28 metals, its plasma frequencies missed the measured ones by 13% in the median and were mostly too high, most of all in the magnets Fe and FeSn, at 1.7 and 2.6 times the measured."}, "notes": ["BoltzTraP2 interpolated the bands from 220 irreducible k-points. The sums over the Fermi surface are at 300 K, without spin–orbit coupling. The plasma frequency is Drude's, unscreened. All electrons are taken to have one mean free path λ, which isn't calculated. Correlations that make electrons heavier are left out.", "These are the figures of the magnetic order that is given, and can change much with that order.", "The remaining notes are on the crystal's structure and ground state.", "r²SCAN puts the magnetic metals Cr, Fe and Co too low in energy beside many of their compounds, so one that has been made can seem unstable, most of all where that element is among its competing phases.", "r²SCAN can give a metal moments that are too large, or that the real one lacks, and can choose the wrong order."], "values": {"plasma_frequency_eV": 4.18, "rms_fermi_velocity_1e5_m_per_s": 2.72, "resistivity_times_mean_free_path_1e-16_ohm_m2": 8.62, "spin_polarisation_of_current_percent": 22}, "structure": {"cell": {"a": 6.738}, "sites": [["Mg", "4a", 0, 0, 0], ["Ti", "4c", 0.25, 0.25, 0.25], ["Co", "16e", 0.6246, 0.6246, 0.6246]], "relaxed_in": "r²SCAN", "starting_structure": "a calculated one from the Alexandria database"}, "ground_state": {"method": "r²SCAN", "program": "dft", "energy_above_hull_meV_per_atom": 26, "magnetic_order": "ferrimagnetic"}, "notes_on_the_results": {"notes": ["The mean plasma frequency is 3.26 eV for the majority spin and 2.62 eV for the minority spin, which add in squares. In these sums the two spins have 0.28 and 0.87 states per eV and atom, with root-mean-square velocities of 4.32 and 1.95 × 10⁵ m/s. With one relaxation time, the current's spin polarisation is 22%, in favour of the majority spin."]}, "run_times": {"this_property": ["r²SCAN single point with band energies, 2 runs (6 atoms, 11×11×11 k-mesh, spin-polarised): 17 s (bands at 45 k-points) and 21 s (bands at 104 k-points) on 4 vCPUs (AMD EPYC).", "r²SCAN single point with band energies, 3 runs (6 atoms, 11×11×11 k-mesh, spin-polarised): from 13 s (bands at 220 k-points) to 21 s (bands at 320 k-points) on 16 vCPUs (AMD EPYC), summing to 54 s.", "BoltzTraP2, band interpolation and Boltzmann transport, 3 runs (6 atoms, 12 bands): from 9 s (45 irreducible k-points) to 11 s (104 irreducible k-points) on 4 vCPUs (AMD EPYC), summing to 29 s.", "Together these used 19 vCPU-minutes."]}}